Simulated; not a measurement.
{"formula": "RbLi2AsI6", "space_group": "R-3", "property": "effective masses", "method": {"name": "r²SCAN+rVV10 without spin–orbit coupling or phonons, as the bare bands' conductivity masses, averaged over each edge's carriers at 300 K", "program": "The DFT code and BoltzTraP2 26.3.1"}, "notes": ["A carrier's mass is the harmonic mean over directions.", "The distance to the next band is the least at one k-point, among the states within 0.1 eV of the edge.", "Spin–orbit coupling on its heavy atoms can change the masses markedly.", "Coordinates of k are in the reciprocal axes of the conventional cell.", "The remaining notes are on the crystal's structure and ground state.", "The gap of a halide in r²SCAN+rVV10 is typically 25 to 35% too narrow, by our tests.", "With spin–orbit coupling a gap in r²SCAN+rVV10 is usually too narrow, so it needn't be nearer the real one than the gap without."], "caution": "Some of these results are doubtful; see the notes after them.", "structure": {"cell": {"a": 7.29, "c": 25.491}, "sites": [["Rb", "3a", 0, 0, 0], ["Li", "6c", 0, 0, 0.1666], ["As", "3b", 0, 0, 0.5], ["I", "18f", 0.0096, 0.3269, 0.4351]], "relaxed_in": "r²SCAN+rVV10", "starting_structure": "a calculated one from the Alexandria database"}, "values": {"electron_mass_mₑ": 3.1, "electron_masses_by_direction_mₑ": {"in the ab plane": 2.8, "along c": 4.0}, "electron_density_of_states_mass_mₑ": 7.4, "effective_density_of_conduction_states_at_300_K_per_cm3": 5.1e+20, "conduction_bottom_at": "zone-boundary point k = (0.5, 0, 0.5)", "distance_to_the_next_conduction_band_eV": 0.0, "hole_mass_mₑ": 3.2, "hole_masses_by_direction_mₑ": {"in the ab plane": 2.2, "along c": 32}, "hole_density_of_states_mass_mₑ": 9.8, "effective_density_of_valence_states_at_300_K_per_cm3": 7.7e+20, "valence_top_at": "near k = (0.14, 0.14, 0.5)", "distance_to_the_next_valence_band_eV": 0.01}, "ground_state": {"method": "r²SCAN+rVV10", "program": "dft", "energy_above_hull_meV_per_atom": 39, "magnetic_order": "none"}, "notes_on_the_results": {"on_the_method": {"known_error": "We have no test on bands as narrow as its electrons' and holes', whose masses depend strongly on the functional, and whose real carriers often hop as small polarons."}}, "run_times": {"this_property": ["r²SCAN+rVV10 single point with band energies, 6 runs (10 atoms, 25 k-points): from 8 s (bands at 35 k-points) to 27 s (bands at 320 k-points) on 16 vCPUs (Intel Xeon), summing to 1.9 min.", "r²SCAN+rVV10 single point with band energies (10 atoms, 25 k-points, bands at 1 k-point): 7 s on 4 vCPUs (Intel Xeon).", "BoltzTraP2, band interpolation and Boltzmann transport (10 atoms, 8 bands, 796 irreducible k-points): 38 s on 4 vCPUs (AMD EPYC).", "Together these used 33 vCPU-minutes."]}}